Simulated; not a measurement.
{"formula": "NbN", "space_group": "P-6m2", "property": "surface energy and work function", "of": {"face": "(0 0 0 1)", "termination": "half a plane of N, with Nb at 1.44 Å beneath it as cut"}, "method": {"name": "r²SCAN on a slab", "program": "dft", "known_error": "In our r²SCAN tests, work functions were 0.2 eV too low on average and up to 0.7 (37 faces of 16 crystals), and five elements' mean surface energies within 21% of measurement; compounds' are untested."}, "notes": ["The surface stress is rough: in our test on one face of a metal, it went from 0.8 to 1.9 N/m with the mesh and the thickness.", "The cut leaves half of one plane on each side, and a face that ends in a whole plane can have very different values.", "The cut breaks 39.7 Nb–N (2.23 Å) and 13.2 Nb–Nb (2.88 Å) bonds per nm², for the two new faces together.", "The slab is bare and stoichiometric. A learned potential (PET-OMat) chose its cut and starting positions, from which r²SCAN relaxed it. A reconstruction may have been missed, and no other thickness was tried.", "The remaining notes are on the crystal's structure and ground state.", "A real form can lie above another if it is made at high pressure or temperature. DFT can also misrank two forms, as r²SCAN puts rutile above anatase, and hcp Co above bcc."], "structure": {"cell": {"a": 2.953, "c": 2.877}, "sites": [["Nb", "1a", 0, 0, 0], ["N", "1d", "1/3", "2/3", 0.5]], "relaxed_in": "r²SCAN", "starting_structure": "a calculated one from the Materials Project", "slab": {"atoms": 20, "thickness_A": 14.4, "surface_cell": {"a": 2.95, "b": 5.11, "gamma": 90.0}}}, "values": {"surface_energy_J_per_m2": 3.43, "work_function_eV": 5.49, "tensile_surface_stress_averaged_over_directions_N_per_m": -0.5, "outer_atoms_move_out_from_slab_middle_A": {"N": -0.32}}, "measured": ["Measured on NbN (phase not stated): work function 3.92 eV."], "ground_state": {"method": "r²SCAN", "program": "dft", "energy_above_hull_meV_per_atom": 6, "magnetic_order": "none"}, "notes_on_the_results": {"notes": ["The remaining notes are on the crystal's structure and ground state.", "The crystal lies 6 meV per atom above another structure of this formula, one built by analogy with a form of TaN, in space group P-62m."]}, "run_times": {"this_property": ["The learned potential PET-OMat, first guess at the structure, which DFT may not use (2 atoms): 9 s on 4 vCPUs (AMD EPYC).", "The learned potential PET-OMat, screening and relaxations of candidate slabs, 3 runs (at most 112 atoms): from 23 s (1 face) to 84 s (12 faces) on 16 vCPUs, summing to 2.2 min.", "r²SCAN relaxation in a fixed cell, 3 runs (cell with vacuum): from 43 s (16 atoms, 169 k-points, 5 steps) to 79 s (20 atoms, 104 k-points, 7 steps) on 16 vCPUs (AMD EPYC), summing to 3.3 min.", "r²SCAN single point, 4 runs: from 13 s (2 atoms, 9,386 k-points) to 34 s (2 atoms, 12,274 k-points) on 4 vCPUs (AMD EPYC), summing to 95 s.", "r²SCAN single point, 2 runs (cell with vacuum): 18 s (16 atoms, 361 k-points) and 53 s (20 atoms, 209 k-points) on 16 vCPUs (AMD EPYC).", "Together these used 1.9 vCPU-hours.", "These runs were for 3 cuts of its faces together."]}}